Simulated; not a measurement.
{"formula": "BaMnO(BO3)", "space_group": "Pnma", "property": "a calculation that gave no result", "of": {"calculation": "magnetocrystalline anisotropy", "settings": {"functional": "r2SCAN", "self-consistent": false}}, "method": {"name": "magnetocrystalline anisotropy, for the crystal as relaxed in r²SCAN+U (U = 1.7 eV on Mn)", "program": "dft"}, "notes": ["The remaining notes are on the crystal's structure and ground state.", "In our tests on oxides, the gap in r²SCAN with a U missed measured ones by 0.5 eV on average, and was about as often too wide as too narrow.", "r²SCAN+U can choose the wrong magnetic order, or give one to a crystal that really has none."], "caution": "The crystal's structure or ground state is in some doubt; see the notes after the results.", "structure": {"cell": {"a": 6.45, "b": 6.137, "c": 9.028}, "sites": [["Ba", "4c", 0.0111, 0.25, 0.3693], ["Mn", "4a", 0, 0, 0], ["B", "4c", 0.2876, 0.25, 0.7414], ["O", "4c", 0.2477, 0.25, 0.8909], ["O", "4c", 0.406, 0.25, 0.4035], ["O", "8d", 0.1924, 0.5532, 0.1666]], "relaxed_in": "r²SCAN+U (U = 1.7 eV on Mn)", "starting_structure": "a guess, made by putting other elements into another crystal's structure, and relaxing or resizing it with learned potentials"}, "ground_state": {"method": "r²SCAN+U", "program": "dft", "energy_above_hull_meV_per_atom": 0, "magnetic_order": "ferromagnetic", "kind_of_order_is_decided_in_this_method": false}, "notes_on_the_results": {"notes": ["The anisotropy is not settled, since the spins' response to spin–orbit coupling comes out unstable. An unstable response may be the method's fault, or the calculated collinear order may be no minimum.", "The remaining notes are on the crystal's structure and ground state.", "The magnetic order is undecided, since the lowest states are too close to rank with confidence.", "The gap depends on the order: in r²SCAN+U and on the same k-points, another state, with opposed spins and no net moment, has a gap that is 0.19 eV wider."]}, "run_times": {"this_calculation": ["r²SCAN single point with force-theorem magnetic anisotropy, stopped by an error, 3 runs (28 atoms, 36 k-points, spin-polarised): 50 to 76 s each on 16 vCPUs (AMD EPYC), summing to 3.0 min."]}}